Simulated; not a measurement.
{"formula": "SrZr4(AsO4)6", "space_group": "R-3", "property": "point defect", "of": {"defect": "La on Sr's site"}, "method": {"name": "r²SCAN supercell at one k-point, searched from several starting structures in PBEsol, corrected for its size, and set against HSE06's band edges", "program": "VASP 6.6.1, with our DFT code for the band edges and the permittivity, and pydefect 0.10.1 for the correction"}, "notes": ["Charges from +1 to −1 were calculated, in a supercell of 105 atoms whose images lie 9.6 Å apart. There, at one mean-value k-point, away from Γ, VASP relaxed twelve defect structures with PBEsol, and then, with r²SCAN, the best at each charge that the defect held. A relaxation stops, often at its first step in the second functional, once it is predicted to gain under 4 meV more in the first or 8 meV in the second, and that gain is counted. One that runs out of steps may have up to 50 meV left. The size correction (after Kumagai and Oba) uses a static permittivity of 9.4 to 12.5 by axis.", "This La has its usual valence at a charge of +1, so at −1 the last electrons may be trapped on the host's atoms beside it. Only the nearest neighbours are listed, so longer bonds may be left out.", "The remaining notes are on the crystal's structure and ground state.", "The gap in r²SCAN is typically 20 to 30% too narrow, by our tests."], "caution": "Some of these results are doubtful; see the notes after them.", "structure": {"cell": {"a": 8.992, "c": 24.056}, "sites": [["Sr", "3a", 0, 0, 0], ["Zr", "6c", 0, 0, 0.1469], ["Zr", "6c", 0, 0, 0.3561], ["As", "18f", 0.0073, 0.287, 0.7477], ["O", "18f", 0.0131, 0.1811, 0.0862], ["O", "18f", 0.0019, 0.8111, 0.192], ["O", "18f", 0.0727, 0.2191, 0.4016], ["O", "18f", 0.0805, 0.216, 0.696]], "relaxed_in": "r²SCAN", "starting_structure": "a calculated one from the Materials Project"}, "values": {"stable_charges": null, "transition_levels": null, "formation_energy_with_fermi_level_at_valence_band_top_eV": null, "formation_energy_with_fermi_level_in_mid_gap_eV": null}, "ground_state": {"method": "r²SCAN", "program": "our DFT code", "energy_above_hull_meV_per_atom": 0, "magnetic_order": "none"}, "notes_on_the_results": {"notes": ["The band edges are HSE06's, by our DFT code, 6.4 eV apart. Aligned by the mean electrostatic potential, HSE06's valence-band top lies 0.81 eV below r²SCAN's, and its conduction-band bottom 0.44 eV above r²SCAN's, whose gap is 5.15 eV with the supercell's settings. Unless it is said below, a deep level stays put while those edges move, so its depth changes by that edge's shift.", "The defect's levels aren't settled, since at a charge of 0 a run didn't finish or didn't settle.", "The study goes on without counting those runs of the defect, so none of the numbers below is settled. As the Fermi level rises through the gap, the defect's charge goes from +1 to −1. (+1/−1) lies 4.02 eV above the valence-band top and 2.38 eV below the conduction-band bottom. It takes more than one electron at once (negative U), and there the charge 0 lies 0.71 eV higher. A missing state could only deepen the donor level.", "At a charge of +1, it has 6 O at 2.48 to 2.61 Å, where Sr had 6 O at 2.60 Å. At a charge of −1, it has 5 O at 2.20 to 2.59 Å, where Sr had 6 O at 2.60 Å (of which 2 O are now 2.97 to 3.06 Å away), and lies 0.9 Å off the site, and one O atom has moved 0.9 Å off its site.", "Formation energy, not settled: 0.80 eV with the Fermi level in mid-gap (−2.40 eV at the valence-band top and −0.76 eV at the conduction-band bottom), under the conditions of growth that favour the defect most, with chemical potentials, counted from the elements at 0 K, of −9.06 eV for La and −7.12 eV for Sr, in equilibrium with solid Zr₂O(AsO₄)₂ (structure by analogy), solid As₂O₃ from the Materials Project, solid LaAsO₄ from the Materials Project and solid ZrAs₂O₇ (structure by analogy). Where the energy is below zero, the defect would form until it had moved the Fermi level.", "At a charge of 0 at least one starting structure didn't settle, or rearranged the whole cell, and is left out. Where La has a partly filled d or f shell, its levels are less sure, since r²SCAN misplaces such a shell."], "on_the_method": {"known_error": "Twenty donors' levels were 0.15 eV from measured ones on average, but the seven deeper than 0.1 eV were 0.4 off and the worst 1.4; formation energies were 0.5 eV off for Schottky and Frenkel pairs, nearly all in halides, and a like calculation of neutral oxygen vacancies was 0.8 eV off."}}, "run_times": {"this_property": ["Our DFT code, r²SCAN single point (35 atoms, 16 k-points): 10 s on 4 vCPUs (AMD EPYC).", "Our DFT code, HSE06 single point with band energies (35 atoms, 16 k-points, bands at 2 k-points): 2.6 min on 16 vCPUs (AMD EPYC).", "Our DFT code, r²SCAN single point with band energies (35 atoms, 50 k-points, bands at 4 k-points): 12 s on 16 vCPUs (AMD EPYC).", "Our DFT code, r²SCAN DFPT Γ-point phonons, permittivity and Born charges with their ground state (35 atoms, 16 k-points, further k-points of its own for the field's response): 83 s on 16 vCPUs (AMD EPYC).", "pydefect, finite-size charge corrections, 10 runs: 3 s each on 4 vCPUs (AMD EPYC), summing to 30 s.", "Its runs, timed or not, include those on the perfect crystal, and any on an element, but not those behind its hull of competing phases."]}}